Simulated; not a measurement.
{"formula": "Sr3Sc2Bi4", "space_group": "C2/m", "property": "orbital make-up of the electronic states", "method": {"name": "r²SCAN+rVV10, with Löwdin's projections of the states", "program": "our DFT code", "known_error": "In our tests on 61 crystals, our DFT code and VASP agreed within 0.05 eV on a centre and 1 point on a share nine times in ten, but another choice of orbitals often changes a share by 10 to 60% of itself, and typically moves a centre by 0.1 eV, or by 0.3 for an early metal's d and 0.7 for a metal's p."}, "notes": ["Our DFT code projects the states on free atoms' orbitals, made orthogonal by Löwdin's method, and our own script averages over energy, so counts and shares are approximate.", "A shell's centre is the mean energy of the middle 80% of its filled states, over all its element's atoms, and its marks are the means around their 10% and 90% points. Its count includes its share of the bonds, so a formally empty shell has one too.", "Energies are from the Fermi level, and states are counted down to −17 eV. A shell may have gaps between its marks, so its centre is a mean and needn't be a level. Weight in a distant band can pull a mark far out, and the centre too.", "Densities of states are of both spins, and are converged to about 5%, except beside narrow peaks and in dips. Those at the Fermi level are averaged over about 0.1 eV, so beside a steep edge they take in its tail.", "The rest of the states lies in shells that aren't named, such as most elements' outer s, or in no orbital, as between the atoms. Most metals' empty p shells aren't projected on, so their neighbours' counts and shares take in part of that weight.", "The empty d shell of Sr is projected on for the shares, and not for the counts.", "The d shells of Sr and Sc are wide enough to take in part of the neighbours' states, so their weight in the filled states and at the Fermi level can be too high.", "These states are calculated without spin–orbit coupling, which would split Bi 6p."], "structure": {"cell": {"a": 17.237, "b": 4.727, "c": 8.183, "beta": 110.68}, "sites": [["Sr", "2a", 0, 0, 0], ["Sr", "4i", 0.1258, 0, 0.5505], ["Sc", "4i", 0.3286, 0, 0.01], ["Bi", "4i", 0.2191, 0, 0.222], ["Bi", "4i", 0.4893, 0, 0.277]], "relaxed_in": "r²SCAN+rVV10", "starting_structure": "a calculated one from the Alexandria database"}, "values": {"filled_shells": {"Sc 3d": {"electrons_per_atom": 1.7, "centre_eV": -1.94, "lower_mark_eV": null, "upper_mark_eV": -0.4}, "Bi 6s": {"electrons_per_atom": 1.8, "centre_eV": -10.83, "lower_mark_eV": -11.2, "upper_mark_eV": -9.6}, "Bi 6p": {"electrons_per_atom": 4.4, "centre_eV": -2.27, "lower_mark_eV": -3.5, "upper_mark_eV": -1.1}}, "states_at_the_fermi_level_per_eV_per_atom": 0.45, "mean_states_per_eV_per_atom_in_ranges_from_the_fermi_level": {"−1.5 to 0 eV": 0.37, "−0.3 to 0 eV": 0.25, "0 to 0.3 eV": 0.7, "0 to 1.5 eV": 0.88}, "shares_at_the_fermi_level_percent": {"Sc 3d": 62, "Sr 4d": 15, "Bi 6p": 15, "Bi 6s": 1, "the rest": 7}, "states_at_the_fermi_level_per_eV_per_atom_of_its_element": {"Sr 4d": 0.2, "Sc 3d": 1.25, "Bi 6s": 0.006, "Bi 6p": 0.15}}, "ground_state": {"method": "r²SCAN+rVV10", "program": "our DFT code", "energy_above_hull_meV_per_atom": 83, "magnetic_order": "none"}, "notes_on_the_results": {"notes": ["Part of Sc 3d lies far down, among the s bands, which pull its lower mark down to −5.2 eV, so that isn't given as a value.", "Within 1.5 eV of the Fermi level the density of states, per eV and atom and averaged over about 0.1 eV, is highest (1.14) at +1.45 eV. Within 1.5 eV of the Fermi level it is lowest (0.17) at −0.50 eV."]}, "run_times": {"this_property": ["Our DFT code, r²SCAN+rVV10 single point with density of states, 2 runs (9 atoms, 320 k-points, 2,025-point k-mesh for the density of states, spin-polarised): 2.6 to 5.3 min each on 16 vCPUs.", "Of these, the runs added for the analysis of the shells (methods run: r²SCAN+rVV10) used 42 vCPU-minutes.", "Of these, the runs added for the analysis of the Fermi level (methods run: r²SCAN+rVV10) used 86 vCPU-minutes.", "A calculation may also rest on runs that weren't added for it."]}}